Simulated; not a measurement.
{"material": "Fm-3m La(111) on Pm-3m ScPt(110)", "family": "joints between two conductors", "design": {"substrate": "ScPt", "film": "La Fm-3m", "fit": 1}, "method": "One abrupt interface between two stoichiometric slabs in vacuum, at 0 K, with the film strained to the substrate. Indices are on the axes of each space group's standard setting. Each crystal was relaxed beforehand in r²SCAN+rVV10 in VASP. The learned potential PET-MAD ranked its faces and endings, and with D3 chose the arrangement, and but for magnetic metals and some other magnets set the film's thinning and inner displacements and each slab's far face, which DFT holds as they are. r²SCAN+rVV10 in our DFT code (PAW, 480 eV, dipole correction) relaxed up to 6 Å on each side of the interface, and the same atoms of each slab alone, for up to three pairs of endings. The values are those of the pair with the highest work of separation less the cost of its two cuts, which is the potential's less what the bare slabs gain in DFT.", "check_against_measurements": {"summary": "The works were compared with published values for 30 pairs. The 6 pairs of solid elements, whose values rest on estimated surface energies, were 0.27 J/m² off (root mean square), but the 24 of a metal on a carbide, nitride or boride, mostly measured as liquid drops and then raised by 28% (the median by which the solid metals' calculated surface energies exceed their liquids' measured surface tensions), were 1.3 J/m² too high on average, and their differences hardly beat predicting none (1.15 against 1.26 J/m²). The work functions of 41 faces, nearly all of elements, were 0.31 eV off, and 0.11 eV too low on average. Works between other compounds, and the distance, are unchecked. About a fifth of the library was added after this comparison: most of its magnets, ordered alloys and semimetals, every crystal of over 24 atoms, and those with Pr, Nd or a noble gas.", "properties": {"work of separation": {"bar": "missed, with an error in a change of 1.18 J/m², against a bar of 0.45 and 1.44 for predicting no change", "least_change_taken_as_resolved": "1.45 J/m²"}, "contact potential": {"bar": "missed, with an error in a change of 0.41 eV, against a bar of 0.30 and 0.82 for predicting no change", "least_change_taken_as_resolved": "0.45 eV"}}}, "warnings": ["Nothing tests how far the two crystals would react in time, or whether this interface could be grown. Other faces, endings or oxygen contents can give very different values."], "caution": "Some of these results are doubtful; see the notes after them.", "substrate": {"formula": "ScPt", "space_group": "Pm-3m", "lattice_lengths_A": [3.282, 3.282, 3.282], "face": "(110)", "cells_in_the_ending": 1, "outer_planes_before_relaxing": "ScPt, ScPt at 2.3 Å", "on_the_relaxed_bare_face": "each element's outermost atom lies at a depth of 0.0 Å for Sc and 0.2 Å for Pt", "bare_work_function_eV": 3.69}, "film": {"formula": "La", "space_group": "Fm-3m", "lattice_lengths_A": [5.255, 5.255, 5.255], "face": "(111)", "cells_in_the_ending": 1, "outer_planes_before_relaxing": "La, La at 3.0 Å", "note": "The lattice lengths are the unstrained crystal's, and the bare levels the strained film's.", "bare_work_function_eV": 3.38}, "fit": "5 cells of La(111) on 4 of ScPt(110), with [1-21] along [001], in 60.9 Å² and 60 atoms; the film is strained by +2.0% and −0.1% in the plane and −0.8% along its normal", "values": {"work_of_separation_J_per_m2": 2.13, "shortest_distance_across_A": 2.88, "contact_potential_eV": -0.31}, "standard_errors": {}, "definitions": {"work_of_separation_J_per_m2": "The energy to part the interface into two relaxed slabs, with the film still strained.", "shortest_distance_across_A": "The shortest distance between an atom of the substrate and one of the film.", "contact_potential_eV": "The film's work function less the substrate's, on the bare faces that join."}, "search": ["the learned potential PET-MAD, with D3's dispersion, relaxed 32 placings, and has a work of separation of 2.14 J/m² for this one", "ScPt ends, before relaxing and in one cell of its face, in ScPt, ScPt at 2.3 Å"], "other_endings": [], "bonding": "shortest distance across 2.88 Å (La–Pt, the film's atom first); contacts within 1.17 times their covalent radii and 0.7 Å of both atoms' shortest: La–Pt 6.6 per nm² at 2.88–3.02 Å, La–Sc 13.1 per nm² at 3.28–3.71 Å", "structure": {"cell_A": [[-6.564, 0.0, 0.0], [-3.282, -9.283, 0.0], [0.0, 0.0, 33.6]], "symbols": "Sc Pt Sc Pt Sc Pt Sc Pt Sc Pt Sc Pt Sc Pt Sc Pt Sc Pt Sc Pt Sc Pt Sc Pt Sc Pt Sc Pt Sc Pt Sc Pt Sc Pt Sc Pt Sc Pt Sc Pt La La La La La La La La La La La La La La La La La La La La", "substrate_atoms": 40, "positions_from_the_learned_potential_A": [[-6.56, -4.65, 6.55], [-4.92, -2.33, 6.81], [-6.56, -2.33, 8.9], [-4.93, -4.65, 8.85], [-6.56, -4.64, 11.18], [-4.92, -2.32, 11.18], [-6.53, -2.31, 13.47], [-4.94, -4.62, 13.45], [-6.65, -4.72, 15.73], [-4.95, -2.23, 15.79], [-3.28, -4.65, 6.55], [-1.64, -2.33, 6.81], [-3.28, -2.33, 8.9], [-8.21, -4.65, 8.85], [-3.28, -4.64, 11.18], [-1.64, -2.32, 11.18], [-3.3, -2.29, 13.46], [-1.64, -4.63, 13.46], [-3.37, -4.53, 15.72], [-1.58, -2.34, 15.56], [-3.28, -0.01, 6.55], [-4.92, -6.97, 6.81], [-6.56, -6.97, 8.9], [-1.64, -0.01, 8.85], [-3.28, 0.0, 11.18], [-4.92, -6.96, 11.18], [-6.58, -6.98, 13.46], [-4.88, -9.26, 13.49], [-6.6, -9.27, 15.75], [-4.86, -6.91, 15.57], [-6.56, -0.01, 6.55], [-8.2, -6.97, 6.81], [-3.28, -6.97, 8.9], [-4.93, -0.01, 8.85], [0.0, 0.0, 11.18], [-8.21, -6.96, 11.18], [-3.25, -6.95, 13.47], [-8.25, -9.27, 13.49], [-3.34, -9.27, 15.87], [-8.23, -7.02, 15.79], [-3.94, -5.39, 27.05], [-5.02, -7.25, 24.3], [-7.01, -3.65, 21.25], [-5.55, -3.33, 18.51], [-7.22, -7.25, 27.05], [-8.3, -9.11, 24.3], [-3.73, -5.42, 21.25], [-2.3, -5.91, 18.5], [-3.94, -1.68, 27.05], [-5.02, -3.54, 24.3], [-3.95, -9.17, 21.15], [-8.31, -9.24, 18.91], [-3.94, -9.1, 27.05], [-1.74, -1.68, 24.3], [-7.1, -7.23, 21.61], [-5.57, -7.17, 18.34], [-7.22, -3.53, 27.05], [-8.3, -5.39, 24.3], [-3.81, -1.79, 21.56], [-2.27, -2.08, 18.32]], "relaxed_positions_A": [[-6.56, -4.65, 6.55], [-4.92, -2.33, 6.81], [-6.56, -2.33, 8.9], [-4.93, -4.65, 8.85], [-6.56, -4.64, 11.18], [-4.92, -2.32, 11.18], [-6.53, -2.32, 13.46], [-4.92, -4.62, 13.45], [-6.62, -4.74, 15.71], [-4.95, -2.24, 15.79], [-3.28, -4.65, 6.55], [-1.64, -2.33, 6.81], [-3.28, -2.33, 8.9], [-8.21, -4.65, 8.85], [-3.28, -4.64, 11.18], [-1.64, -2.32, 11.18], [-3.29, -2.29, 13.47], [-1.64, -4.65, 13.46], [-3.33, -4.52, 15.71], [-1.56, -2.37, 15.58], [-3.28, -0.01, 6.55], [-4.92, -6.97, 6.81], [-6.56, -6.97, 8.9], [-1.64, -0.01, 8.85], [-3.28, 0.0, 11.18], [-4.92, -6.96, 11.18], [-6.57, -6.98, 13.47], [-4.9, -9.28, 13.49], [-6.59, -9.28, 15.76], [-4.84, -6.9, 15.58], [-6.56, -0.01, 6.55], [-8.2, -6.97, 6.81], [-3.28, -6.97, 8.9], [-4.93, -0.01, 8.85], [0.0, 0.0, 11.18], [-8.21, -6.96, 11.18], [-3.25, -6.95, 13.47], [-8.23, -9.28, 13.51], [-3.34, -9.28, 15.86], [-8.23, -7.04, 15.81], [-4.21, -5.36, 27.35], [-5.3, -7.22, 24.6], [-7.18, -3.62, 21.38], [-5.49, -3.41, 18.52], [-7.5, -7.22, 27.35], [-8.58, -9.08, 24.6], [-3.86, -5.48, 21.37], [-2.23, -5.83, 18.52], [-4.21, -1.65, 27.35], [-5.3, -3.51, 24.6], [-4.06, -9.19, 21.33], [-8.27, -9.24, 18.89], [-4.21, -9.07, 27.35], [-2.01, -1.65, 24.6], [-7.16, -7.16, 21.61], [-5.51, -7.24, 18.36], [-7.5, -3.5, 27.35], [-8.58, -5.36, 24.6], [-3.88, -1.85, 21.58], [-2.22, -2.01, 18.37]], "largest_force_eV_per_A": 0.077}, "notes_on_the_results": {"warnings": ["The joined cell has rearranged, moving an atom of La in La by 2.3 Å, and another search could end elsewhere.", "Alone, the slab of La has rearranged, moving an atom of La by 2.1 Å, much as in the joined cell. Its bare levels are that slab's, and the work is measured against it.", "In the joined cell, through much of the slab of La, some distances between neighbours have changed by about 0.3 Å beyond any strain, so it may no longer have the structure that is named."]}, "run_times": ["structure search with the learned potential PET-MAD and D3 (60 atoms): 101 s on 16 vCPUs (AMD EPYC).", "r²SCAN+rVV10 relaxation of a slab in our DFT code, 2 runs (20 to 60 atoms): 409 to 1,288 s each on 16 vCPUs (Intel Xeon).", "r²SCAN+rVV10 single point of a slab in our DFT code, 2 runs (20 to 60 atoms): 165 to 694 s each on 16 vCPUs (Intel Xeon).", "r²SCAN+rVV10 relaxation of a slab in our DFT code (40 atoms): 22 s on 16 vCPUs (AMD EPYC).", "r²SCAN+rVV10 single point of a slab in our DFT code (40 atoms): 41 s on 16 vCPUs (Intel Xeon)."]}